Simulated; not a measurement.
{"formula": "Cu2TiIn", "space_group": "Fm-3m", "property": "surface energy and work function", "of": {"face": "(1 1 1)", "terminations": ["Cu, with Ti at 0.89 Å beneath it as cut", "In, with Cu at 0.89 Å beneath it as cut"]}, "method": {"name": "r²SCAN on a slab", "program": "dft", "known_error": "In our r²SCAN tests, work functions were 0.2 eV too low on average and up to 0.7 (37 faces of 16 crystals), and five elements' mean surface energies within 21% of measurement; compounds' are untested."}, "notes": ["The surface stress is rough: in our test on one face of a metal, it went from 0.8 to 1.9 N/m with the mesh and the thickness.", "The cut breaks 24.0 Cu–In (2.68 Å), 18.0 Cu–Cu (3.10 Å), 18.0 Ti–In (3.10 Å) and 12.0 Cu–Ti (2.68 Å) bonds per nm², for the two new faces together.", "The slab's two sides differ, so its energy and stress are their means, and any pair of numbers is in the order of the terminations.", "The slab is bare and stoichiometric. A learned potential (PET-OMat) chose its cut and starting positions, from which r²SCAN relaxed it, with its middle held. A reconstruction may have been missed, and no other thickness was tried."], "structure": {"cell": {"a": 6.198}, "sites": [["Cu", "8c", 0.25, 0.25, 0.25], ["Ti", "4a", 0, 0, 0], ["In", "4b", 0.5, 0.5, 0.5]], "relaxed_in": "r²SCAN", "starting_structure": "a measured one from the Crystallography Open Database", "slab": {"atoms": 16, "thickness_A": 14.3, "surface_cell": {"a": 4.38, "b": 4.38, "gamma": 120.0}}}, "values": {"mean_surface_energy_J_per_m2": 1.75, "work_function_eV": [4.72, 4.28], "mean_tensile_surface_stress_averaged_over_directions_N_per_m": 1.7, "outer_atoms_move_out_from_slab_middle_A": [{"Cu": -0.22}, {"In": -0.11}]}, "ground_state": {"method": "r²SCAN", "program": "dft", "energy_above_hull_meV_per_atom": 3, "magnetic_order": "none"}, "notes_on_the_results": {"notes": ["Another cut of this face gives 1.65 J/m²."]}, "run_times": {"this_property": ["The learned potential PET-OMat, first guess at the structure, which DFT may not use (4 atoms): 8 s on 4 vCPUs (Intel Xeon).", "The learned potential PET-OMat, screening and relaxations of candidate slabs, 3 runs (at most 112 atoms): from 24 s (1 face) to 1.8 min (8 faces) on 16 vCPUs (AMD EPYC), summing to 2.7 min.", "r²SCAN relaxation in a fixed cell, 5 runs (cell with vacuum): from 19 s (16 atoms, 81 k-points, 6 steps) to 62 s (32 atoms, 45 k-points, 5 steps) on 16 vCPUs, summing to 3.1 min.", "r²SCAN single point, 6 runs: from 26 s (4 atoms, 3,211 k-points) to 2.0 min (8 atoms, 1,976 k-points) on 4 vCPUs, summing to 6.8 min.", "r²SCAN single point (32 atoms, 104 k-points, cell with vacuum): 4 s on one H100 GPU.", "r²SCAN single point, 3 runs: from 25 s (20 atoms, 169 k-points, cell with vacuum) to 59 s (40 atoms, 91 k-points, cell with vacuum) on 16 vCPUs (AMD EPYC), summing to 2.0 min.", "Together these used 2.5 vCPU-hours and 4 s of an H100.", "These runs were for 5 cuts of its faces together."]}}